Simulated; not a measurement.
{"formula": "CaScCu2Si2", "space_group": "P-3m1", "property": "orbital make-up of the electronic states", "method": {"name": "r²SCAN, with Löwdin's projections of the states", "program": "our DFT code", "known_error": "In our tests on 61 crystals, our DFT code and VASP agreed within 0.05 eV on a centre and 1 point on a share nine times in ten, but another choice of orbitals often changes a share by 10 to 60% of itself, and typically moves a centre by 0.1 eV, or by 0.3 for an early metal's d and 0.7 for a metal's p."}, "notes": ["Our DFT code projects the states on free atoms' orbitals, made orthogonal by Löwdin's method, and our own script averages over energy, so counts and shares are approximate.", "A shell's centre is the mean energy of the middle 80% of its filled states, over all its element's atoms, and its marks are the means around their 10% and 90% points. Its count includes its share of the bonds, so a formally empty shell has one too.", "Energies are from the Fermi level, and states are counted down to −12 eV, or −17 for Sc 3d and Si 3p. A shell may have gaps between its marks, so its centre is a mean and needn't be a level. Weight in a distant band can pull a mark far out, and the centre too.", "Densities of states are of both spins, and are converged to about 5%, except beside narrow peaks and in dips. Those at the Fermi level are averaged over about 0.1 eV, so beside a steep edge they take in its tail.", "The rest of the states lies in shells that aren't named, such as most elements' outer s, or in no orbital, as between the atoms. Most metals' empty p shells aren't projected on, so their neighbours' counts and shares take in part of that weight.", "The empty d shell of Ca is projected on for the shares, and not for the counts.", "The d shells of Ca and Sc are wide enough to take in part of the neighbours' states, so their weight in the filled states and at the Fermi level can be too high."], "values": {"filled_shells": {"Sc 3d": {"electrons_per_atom": 2.0, "centre_eV": -2.52, "lower_mark_eV": -6.7, "upper_mark_eV": -0.4}, "Cu 3d": {"electrons_per_atom": 9.7, "centre_eV": -3.58, "lower_mark_eV": -4.4, "upper_mark_eV": -2.6}, "Si 3p": {"electrons_per_atom": 3.7, "centre_eV": -2.73, "lower_mark_eV": -5.1, "upper_mark_eV": -0.6}}, "states_at_the_fermi_level_per_eV_per_atom": 0.46, "mean_states_per_eV_per_atom_in_ranges_from_the_fermi_level": {"−1.5 to 0 eV": 0.45, "−0.3 to 0 eV": 0.41, "0 to 0.3 eV": 0.32, "0 to 1.5 eV": 0.39}, "shares_at_the_fermi_level_percent": {"Si 3p": 46, "Sc 3d": 17, "Cu 3d": 14, "Ca 3d": 14, "the rest": 9}, "states_at_the_fermi_level_per_eV_per_atom_of_its_element": {"Ca 3d": 0.39, "Sc 3d": 0.46, "Cu 3d": 0.19, "Si 3p": 0.63}}, "structure": {"cell": {"a": 4.146, "c": 7.088}, "sites": [["Ca", "1a", 0, 0, 0], ["Sc", "1b", 0, 0, 0.5], ["Cu", "2d", "1/3", "2/3", 0.3047], ["Si", "2d", "1/3", "2/3", 0.7095]], "relaxed_in": "r²SCAN", "starting_structure": "a calculated one from the Alexandria database"}, "ground_state": {"method": "r²SCAN", "program": "our DFT code", "energy_above_hull_meV_per_atom": 0, "magnetic_order": "none"}, "notes_on_the_results": {"notes": ["Within 1.5 eV of the Fermi level the density of states, per eV and atom and averaged over about 0.1 eV, is highest (0.68) at the lower end of that range. Within 1.5 eV of the Fermi level it is lowest (0.19) at +0.35 eV."]}, "run_times": {"this_property": ["Our DFT code, r²SCAN single point with density of states, 2 runs (6 atoms, 500 k-points, 3,240-point k-mesh for the density of states): 11 to 12 s each on 16 vCPUs (AMD EPYC).", "Of these, the runs added for the analysis of the shells (methods run: r²SCAN) used 2.9 vCPU-minutes.", "Of these, the runs added for the analysis of the Fermi level (methods run: r²SCAN) used 3.2 vCPU-minutes.", "A calculation may also rest on runs that weren't added for it."]}}